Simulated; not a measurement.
{"formula": "C4H6N4O7", "space_group": "P-1", "property": "orbital make-up of the electronic states", "method": {"name": "r²SCAN+rVV10, with Löwdin's projections of the states", "program": "our DFT code", "known_error": "In our tests on 61 crystals, our DFT code and VASP agreed within 0.05 eV on a centre and 1 point on a share nine times in ten, but another choice of orbitals often changes a share by 10 to 60% of itself, and typically moves a centre by 0.1 eV, or by 0.3 for an early metal's d and 0.7 for a metal's p."}, "notes": ["Our DFT code projects the states on free atoms' orbitals, made orthogonal by Löwdin's method, and our own script averages over energy, so counts and shares are approximate.", "A shell's centre is the mean energy of the middle 80% of its filled states, over all its element's atoms, and its marks are the means around their 10% and 90% points. Its count includes its share of the bonds, so a formally empty shell has one too.", "What a shell has below the lowest energy that is counted, as in the 2s bands of N, O and F, is left out, so its count can be short.", "Energies are from the valence-band top, and states are counted down to −12 eV. A shell may have gaps between its marks, so its centre is a mean and needn't be a level. Weight in a distant band can pull a mark far out, and the centre too.", "The shares of the highest filled and the lowest empty state are means over any states that are degenerate with them. Those within 0.3 eV can differ, since a flatter band nearby can outweigh that state.", "The rest of the states lies in shells that aren't named, such as most elements' outer s, or in no orbital, as between the atoms.", "The remaining notes are on the crystal's structure and ground state.", "In a crystal of molecules, the gap in r²SCAN+rVV10 was typically 35 to 45% narrower than by G₀W₀ in our tests."], "structure": {"cell": {"a": 5.99, "b": 7.463, "c": 8.696, "alpha": 81.23, "beta": 87.52, "gamma": 88.48}, "sites": [["C", "2i", 0.1033, 0.1938, 0.2354], ["C", "2i", 0.2524, 0.0541, 0.3226], ["C", "2i", 0.303, 0.8866, 0.2459], ["C", "2i", 0.3908, 0.7324, 0.364], ["H", "2i", 0.1521, 0.837, 0.2014], ["H", "2i", 0.1705, 0.014, 0.4366], ["H", "2i", 0.4056, 0.1215, 0.3439], ["H", "2i", 0.4241, 0.9143, 0.1482], ["H", "2i", 0.4322, 0.5081, 0.6254], ["H", "2i", 0.4527, 0.383, 0.8108], ["O", "2i", 0.014, 0.503, 0.7567], ["O", "2i", 0.144, 0.3503, 0.4469], ["O", "2i", 0.1626, 0.1564, 0.9764], ["O", "2i", 0.1901, 0.0075, 0.695], ["O", "2i", 0.2505, 0.7774, 0.8744], ["O", "2i", 0.3207, 0.3843, 0.0519], ["O", "2i", 0.3467, 0.7257, 0.5055], ["N", "2i", 0.0742, 0.3655, 0.3175], ["N", "2i", 0.1357, 0.8708, 0.7805], ["N", "2i", 0.1996, 0.2546, 0.0713], ["N", "2i", 0.492, 0.3961, 0.6958]], "relaxed_in": "r²SCAN+rVV10", "starting_structure": "a measured one from the Crystallography Open Database"}, "values": {"filled_shells": {"C 2p": {"electrons_per_atom": 2.5, "centre_eV": -4.99, "lower_mark_eV": -9.4, "upper_mark_eV": -2.2}, "H 1s": {"electrons_per_atom": 0.6, "centre_eV": -5.59, "lower_mark_eV": -9.9, "upper_mark_eV": -2.5}, "O 2p": {"electrons_per_atom": 4.3, "centre_eV": -3.84, "lower_mark_eV": -8.6, "upper_mark_eV": -1.1}, "N 2p": {"electrons_per_atom": 2.4, "centre_eV": -6.99, "lower_mark_eV": -9.2, "upper_mark_eV": -0.9}}, "shares_within_0.3_eV_of_the_valence_band_top_percent": {"O 2p": 60, "N 2p": 29, "C 2p": 8, "H 1s": 1, "the rest": 2}, "shares_within_0.3_eV_of_the_conduction_band_bottom_percent": {"O 2p": 57, "N 2p": 35, "C 2p": 2, "H 1s": 1, "the rest": 4}, "shares_of_the_highest_filled_state_percent": {"O 2p": 74, "C 2p": 13, "N 2p": 9, "H 1s": 1, "the rest": 3}, "shares_of_the_lowest_empty_state_percent": {"O 2p": 56, "N 2p": 34, "C 2p": 3, "H 1s": 1, "the rest": 6}}, "ground_state": {"method": "r²SCAN+rVV10", "program": "our DFT code", "energy_above_hull_meV_per_atom": 616, "magnetic_order": "none"}, "run_times": {"this_property": ["Our DFT code, r²SCAN+rVV10 single point with density of states (42 atoms, 60 k-points, 560-point k-mesh for the density of states): 2.3 min on 16 vCPUs (Intel Xeon)."]}}